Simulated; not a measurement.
{"formula": "CaO", "space_group": "Fm-3m", "property": "the optical frequencies, with the atoms that move in each", "method": {"name": "lattice dynamics at Γ, starting from the crystal as relaxed in PBE0", "program": "our DFT code", "run_in": "PBE0", "as_run": ["Our DFT code calculated the vibrations at Γ by perturbation theory in PBE0, for the relaxed crystal."], "in_general": "The harmonic frequencies at the zone centre of the primitive cell are calculated in the ground state's own method and magnetic order, for a metal or an insulator. They leave out the longitudinal shift, anharmonicity and the rest of the zone, so they can't show that a crystal is stable. Against 15 or more crystals' measurements, r²SCAN's and HSE06's highest frequency was typically 2 or 3% off, more if soft. Our DFT code gives the force constants, or VASP the forces on displaced atoms, from which our own scripts take them. The scripts impose the crystal's symmetry and the acoustic sum rule, and find the modes."}, "notes": ["Our DFT code calculated the vibrations at Γ by perturbation theory in PBE0, for the relaxed crystal."], "structure": {"cell": {"a": 4.798}, "sites": [["Ca", "4a", 0, 0, 0], ["O", "4b", 0.5, 0.5, 0.5]], "relaxed_in": "PBE0", "starting_structure": "a measured one from the Crystallography Open Database"}, "values": {"lowest_optical_vibration_at_Γ_in_cm⁻¹": 279, "highest_vibration_at_Γ_without_the_longitudinal_shift_in_cm⁻¹": 279}, "notes_on_the_results": {"notes": ["Optical vibrations at Γ in cm⁻¹: 279 (×3). Its kinetic energy is 71% O and 29% Ca. In a polar crystal these are the transverse frequencies.", "Each element's frequency in cm⁻¹, if one of its atoms moved in every primitive cell, all in step, with the other atoms held, as a root mean square over sites and directions: Ca 149 and O 236. That leaves out the forces between an atom and its own copies, the nearest 3.4 Å away, so an atom that moved alone could be far faster. The root mean square of all the frequencies at Γ, with the three acoustic ones as zero, is 197 cm⁻¹."]}, "run_times": {"this_calculation": ["Our DFT code, PBE0 DFPT Γ-point phonons with their ground state (2 atoms, 7×7×7 k-mesh): 12 s on 16 vCPUs (Intel Xeon)."]}}